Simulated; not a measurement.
{"material": "amorphous Ga₃₂Sn₃₀Zn₂₁Zr₁₇ oxide", "family": "amorphous oxide semiconductors", "design": {"base": "Ga", "second": "Zn", "second_percent": 21, "third": "Zr", "third_percent": 17, "fourth": "Sn", "fourth_percent": 30}, "nominal_atomic_percent": {"Ga": 12.17, "O": 61.98, "Sn": 11.41, "Zn": 7.98, "Zr": 6.46}, "method": "One cell of this glass, which learned potentials quenched from the melt and DFT then relaxed. One cell's values scatter about the glass's. Springs kept the hot anions from pairing. So fast a quench leaves more disorder than a real glass has, and the composition may really crystallise or unmix. VASP then calculated the cells in r²SCAN+rVV10 at one k-point, without spin. A cell counts as relaxed if no force is over 0.15 eV/Å. A learned potential proposes how the ions follow a strain or a field, and directions in which it slides are pinned. That can leave one cell's modulus a fifth too high. The moduli are Voigt's averages, an upper bound. Neighbours are counted within 1.32 times the cation's usual distance to its three nearest anions, and their means are over the cations. The mean bond length averages each kind of bond's median. The formation energy is from the elements' crystals and molecules, whose runs had their own cutoff and k-meshes, with no correction. The electrons' responses are plain r²SCAN's. ε∞ is from our DFT code, by perturbation theory on a 3×3×3 mesh, with the cells as VASP had relaxed them. The ions' part of κ is VASP's, with Born charges from a finite field at one k-point. The spectrum is VASP's, of independent electrons on a 3×3×3 mesh, with the empty bands raised by HSE06's shift. Tauc's line is fitted where α is 30,000 to 200,000 per cm, and no gap is given where it ends well below the cells' lowest transitions. The index is at 633 nm, from our DFT code's ε∞, with that spectrum's dispersion.", "check_against_measurements": {"summary": "Against measurements on dense films and bulk glasses of oxides and oxynitrides, this method's mean error, and its root-mean-square error in a change, were: density 1% low and 5% (45 cases); Young's modulus 18% low and 21% (29 cases); index 1% high and 3% (34 cases); dielectric constant κ 3% low and 37% (76 cases); Tauc gap 13% low and 23% (31 cases, and 1 with no value). Over amorphous materials of all sorts, they were 1% high and 2% for 50 bond lengths, and 1% high and 13% for 53 coordination numbers. No formation energy or thermal conductivity was compared. Those cases had ε∞ from VASP's finite field at one k-point, so the index and κ with our DFT code's ε∞ haven't been compared with measurements.", "properties": {"density": {"bar": "met", "least_change_taken_as_resolved": "12%"}, "Young's modulus": {"bar": "missed, with an error in a change of 21% (23% among films), against a bar of 11% and 64% for predicting no change", "least_change_taken_as_resolved": "26%"}, "refractive index": {"bar": "missed, with an error in a change of 4.1% among films, against a bar of 3.5% and 19% for predicting no change", "least_change_taken_as_resolved": "7%"}, "dielectric constant κ": {"bar": "missed, with an error in a change of 37% (45% among films), against a bar of 15% and 90% for predicting no change", "least_change_taken_as_resolved": "57%"}, "mean bond length": {"bar": "missed, with an error in a change of 2.7% among films, against a bar of 2% and 22% for predicting no change", "least_change_taken_as_resolved": "4%"}, "mean coordination number": {"bar": "missed, with an error in a change of 13% (15% among films), against a bar of 10% and 69% for predicting no change", "least_change_taken_as_resolved": "17%"}}}, "atoms_in_the_cell": {"Ga": 12, "O": 62, "Sn": 12, "Zn": 8, "Zr": 6}, "density_g_per_cm3": 5.528, "youngs_modulus_gpa": 104.592, "mean_coordination": 5.105, "mean_bond_length_angstrom": 2.014, "formation_energy_ev_per_atom": -2.112, "static_dielectric_constant": 12.804, "refractive_index": 2.01, "bulk_modulus_gpa": 102.123, "shear_modulus_gpa": 39.341, "electronic_dielectric_constant": 3.894, "hse06_gap_between_levels_at_gamma_ev": 2.804, "failures": [], "structure_from_the_learned_potential": {"cubic_cell_side_angstrom": 10.93, "positions_angstrom": {"Ga": [[2.23, 6.68, 5.412], [3.012, 1.604, 9.192], [8.757, 2.106, 8.314], [0.322, 1.329, 10.344], [8.951, 9.5, 7.576], [2.345, 6.385, 8.797], [1.582, 9.645, 4.11], [10.606, 10.706, 1.928], [5.436, 6.098, 7.474], [9.641, 10.598, 4.8], [6.529, 10.761, 5.848], [10.73, 6.249, 10.642]], "O": [[4.168, 5.705, 8.775], [10.489, 0.721, 3.561], [2.572, 7.819, 9.985], [3.743, 7.425, 1.698], [2.499, 0.131, 4.87], [1.654, 4.069, 2.516], [4.82, 6.704, 5.846], [8.642, 3.792, 9.145], [2.34, 1.289, 7.402], [8.925, 6.28, 9.985], [6.963, 7.914, 1.044], [6.081, 1.176, 2.643], [7.048, 6.755, 8.016], [0.549, 6.223, 4.636], [8.663, 8.322, 6.221], [8.125, 9.125, 9.492], [8.468, 2.525, 1.466], [5.212, 1.083, 6.096], [10.803, 9.075, 4.646], [9.15, 5.514, 6.229], [9.938, 0.114, 0.164], [3.873, 1.768, 0.038], [6.935, 3.729, 4.256], [4.747, 3.941, 2.797], [2.752, 8.27, 4.498], [7.271, 10.344, 7.44], [4.453, 10.887, 8.651], [9.984, 3.815, 3.846], [4.363, 2.854, 8.671], [5.505, 8.589, 9.724], [0.98, 5.501, 9.578], [1.234, 9.698, 2.253], [7.518, 4.949, 1.917], [2.299, 9.546, 7.367], [10.429, 1.435, 8.681], [5.521, 6.333, 3.342], [1.641, 0.084, 9.677], [3.813, 3.266, 5.38], [8.398, 2.397, 6.553], [9.995, 10.913, 6.552], [0.503, 1.715, 1.292], [4.972, 9.681, 2.757], [1.448, 6.532, 1.954], [3.432, 9.819, 0.533], [3.409, 4.47, 0.48], [9.239, 6.598, 3.397], [10.101, 4.969, 0.982], [1.813, 6.644, 7.099], [6.383, 10.755, 0.484], [6.438, 5.511, 10.364], [7.548, 1.179, 9.376], [6.016, 4.477, 6.672], [7.791, 10.882, 4.53], [1.633, 2.683, 10.069], [3.076, 1.551, 2.483], [6.354, 3.174, 0.277], [8.947, 9.873, 2.209], [10.56, 9.302, 8.461], [0.003, 7.997, 0.333], [3.169, 5.608, 4.257], [6.965, 8.402, 3.792], [5.106, 9.51, 5.721]], "Sn": [[6.376, 10.431, 9.296], [7.372, 6.788, 2.643], [9.892, 7.26, 5.221], [0.738, 10.87, 7.774], [7.142, 7.38, 9.931], [3.646, 10.786, 6.581], [1.963, 8.269, 0.943], [8.606, 3.851, 5.309], [6.544, 3.114, 2.325], [8.175, 4.397, 0.083], [0.029, 5.348, 2.816], [2.251, 2.788, 1.057]], "Zn": [[4.999, 2.797, 6.909], [10.082, 2.378, 2.577], [8.565, 5.482, 8.081], [3.057, 1.948, 4.331], [9.934, 9.271, 10.284], [8.079, 1.014, 0.297], [3.099, 9.534, 9.328], [4.983, 8.494, 0.699]], "Zr": [[4.865, 4.124, 10.105], [4.413, 0.407, 1.474], [4.825, 8.145, 4.232], [3.36, 5.52, 2.277], [5.027, 4.743, 4.823], [7.095, 10.144, 2.651]]}}, "structure_relaxed_by_dft": {"cubic_cell_side_angstrom": 10.91, "positions_angstrom": {"Ga": [[2.245, 6.677, 5.413], [3.03, 1.578, 9.169], [8.745, 2.091, 8.283], [0.328, 1.33, 10.325], [8.917, 9.468, 7.575], [2.332, 6.342, 8.787], [1.577, 9.653, 4.096], [10.582, 10.688, 1.92], [5.431, 6.098, 7.465], [9.615, 10.569, 4.795], [6.514, 10.753, 5.822], [10.711, 6.236, 10.625]], "O": [[4.152, 5.666, 8.753], [10.493, 0.712, 3.569], [2.556, 7.789, 9.967], [3.731, 7.418, 1.705], [2.503, 0.159, 4.848], [1.659, 4.066, 2.521], [4.774, 6.691, 5.843], [8.624, 3.775, 9.131], [2.325, 1.285, 7.377], [8.904, 6.274, 9.975], [6.952, 7.887, 1.038], [6.062, 1.17, 2.654], [7.041, 6.778, 7.99], [0.56, 6.206, 4.636], [8.635, 8.326, 6.175], [8.103, 9.11, 9.471], [8.451, 2.515, 1.49], [5.195, 1.103, 6.047], [10.79, 9.055, 4.641], [9.133, 5.509, 6.229], [9.91, 0.121, 0.158], [3.898, 1.782, 0.037], [6.928, 3.734, 4.246], [4.734, 3.917, 2.817], [2.744, 8.268, 4.476], [7.232, 10.319, 7.424], [4.439, 10.873, 8.62], [9.97, 3.814, 3.861], [4.392, 2.823, 8.639], [5.482, 8.574, 9.704], [0.978, 5.439, 9.58], [1.242, 9.694, 2.234], [7.488, 4.951, 1.904], [2.298, 9.516, 7.327], [10.424, 1.436, 8.656], [5.517, 6.315, 3.342], [1.641, 0.07, 9.654], [3.784, 3.302, 5.414], [8.37, 2.367, 6.517], [9.965, 10.895, 6.553], [0.499, 1.729, 1.296], [4.961, 9.648, 2.727], [1.446, 6.519, 1.955], [3.425, 9.812, 0.516], [3.407, 4.464, 0.483], [9.222, 6.591, 3.412], [10.081, 4.952, 0.993], [1.786, 6.659, 7.097], [6.373, 10.737, 0.485], [6.419, 5.484, 10.318], [7.523, 1.18, 9.353], [6.061, 4.484, 6.656], [7.778, 10.88, 4.504], [1.655, 2.675, 10.045], [3.069, 1.559, 2.489], [6.347, 3.164, 0.28], [8.936, 9.834, 2.216], [10.549, 9.258, 8.442], [0.004, 7.988, 0.339], [3.162, 5.6, 4.244], [6.945, 8.39, 3.789], [5.086, 9.503, 5.693]], "Sn": [[6.354, 10.416, 9.283], [7.362, 6.776, 2.647], [9.896, 7.246, 5.232], [0.736, 10.832, 7.752], [7.119, 7.363, 9.915], [3.637, 10.778, 6.549], [1.963, 8.256, 0.942], [8.587, 3.849, 5.311], [6.529, 3.103, 2.325], [8.164, 4.392, 0.087], [0.028, 5.338, 2.825], [2.251, 2.783, 1.061]], "Zn": [[5.044, 2.801, 6.891], [10.07, 2.369, 2.603], [8.521, 5.456, 8.072], [3.046, 1.993, 4.332], [9.911, 9.256, 10.268], [8.06, 1.03, 0.289], [3.108, 9.489, 9.297], [4.981, 8.489, 0.716]], "Zr": [[4.849, 4.09, 10.081], [4.401, 0.413, 1.484], [4.804, 8.126, 4.219], [3.361, 5.509, 2.269], [5.018, 4.735, 4.824], [7.084, 10.123, 2.646]]}}, "run_times": ["r²SCAN response to a field in our DFT code, 4 runs (97 to 100 atoms): 28 to 34 s each on one H100."]}